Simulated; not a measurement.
{"formula": "Ta3TeBr7", "space_group": "Cm", "property": "band gap", "method": {"name": "HSE06, without phonons or spin–orbit coupling, but for the values that name the coupling", "program": "dft", "known_error": "We have no test on such crystals, and in our tests on other compounds of early transition metals HSE06 was usually wider than the measured gap, mostly an edge of absorption, by 0.4 to 1.0 eV."}, "notes": ["The change that spin–orbit coupling makes to the gap is from HSE06 made self-consistent with it.", "Coordinates of k are in the reciprocal axes of the conventional cell."], "structure": {"cell": {"a": 12.409, "b": 7.155, "c": 8.964, "beta": 131.32}, "sites": [["Ta", "2a", 0, 0, 0], ["Ta", "4b", 0.204, 0.2022, 0.0029], ["Te", "2a", 0.9869, 0, 0.687], ["Br", "2a", 0.4247, 0, 0.2594], ["Br", "2a", 0.5371, 0, 0.7972], ["Br", "2a", 0.9025, 0, 0.2085], ["Br", "4b", 0.1704, 0.2509, 0.253], ["Br", "4b", 0.2882, 0.2475, 0.796]], "relaxed_in": "r²SCAN+rVV10", "starting_structure": "a calculated one from the Alexandria database"}, "values": {"band_gap_eV": 1.46, "gap_type": "direct", "valence_top_at": "zone-boundary point k = (1, 0, −0.5)", "conduction_bottom_at": "zone-boundary point k = (1, 0, −0.5)", "least_direct_gap_eV": 1.46, "band_gap_with_spin_orbit_eV": 1.45, "least_direct_gap_with_spin_orbit_eV": 1.45}, "ground_state": {"method": "r²SCAN+rVV10", "program": "dft", "energy_above_hull_meV_per_atom": 0, "band_gap_eV": 0.88, "band_gap_with_spin_orbit_eV": 0.88, "magnetic_order": "none"}, "run_times": {"this_property": ["HSE06 single point with band energies, 2 runs (11 atoms): 33 s (16 k-points, bands at 2 k-points) and 47 s (60 k-points, bands at 6 k-points) on 16 vCPUs (Intel Xeon).", "HSE06+SOC single point with band energies (11 atoms, 16 k-points, bands at 2 k-points): 3.5 min on 16 vCPUs (Intel Xeon).", "Together these used 78 vCPU-minutes."]}}